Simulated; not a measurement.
{"formula": "C17H13AgClN3O4S", "space_group": "P-1", "property": "Bader charges", "method": {"name": "r²SCAN+rVV10, with Bader's analysis of the density", "program": "our DFT code", "known_error": "In our tests on over 100 crystals, our DFT code's and VASP's mean charges of an element differed by 0.01 e in the median, and by about 0.3 e at most, in perchlorates, where our DFT code's match a calculation with all the electrons."}, "notes": ["Sites are numbered by element in the order of the structure's list, and are given only where an element's atoms differ by 0.05 e or more.", "A Bader charge is not an oxidation state: in a salt it's usually smaller, and in an alloy it also counts how the atoms share the space.", "Our own script averages the atoms' charges, and gives any maximum of the density on a bond between two like atoms of a non-metal or metalloid to those atoms.", "The remaining notes are on the crystal's structure and ground state.", "r²SCAN+rVV10 puts Cu's and Ag's filled d levels too high, so such a compound's gap is typically 0.6 to 1.1 eV too narrow, and can close."], "structure": {"cell": {"a": 7.366, "b": 10.607, "c": 11.256, "alpha": 77.07, "beta": 71.21, "gamma": 77.96}, "sites": [["Ag", "2i", 0.0922, 0.0518, 0.0767], ["C", "2i", 0.0909, 0.0588, 0.6372], ["C", "2i", 0.154, 0.8348, 0.6898], ["C", "2i", 0.1813, 0.4266, 0.1796], ["C", "2i", 0.2043, 0.0557, 0.5129], ["C", "2i", 0.2074, 0.3846, 0.0658], ["C", "2i", 0.2474, 0.7287, 0.0334], ["C", "2i", 0.2672, 0.8228, 0.5671], ["C", "2i", 0.2932, 0.171, 0.8], ["C", "2i", 0.2971, 0.9357, 0.4756], ["C", "2i", 0.3412, 0.4256, 0.2213], ["C", "2i", 0.3926, 0.3388, 0.9958], ["C", "2i", 0.4094, 0.0304, 0.2449], ["C", "2i", 0.4247, 0.1757, 0.68], ["C", "2i", 0.4261, 0.9292, 0.346], ["C", "2i", 0.4466, 0.6669, 0.9626], ["C", "2i", 0.4582, 0.9751, 0.8735], ["C", "2i", 0.4741, 0.6206, 0.8509], ["O", "2i", 0.1106, 0.7322, 0.9886], ["O", "2i", 0.221, 0.3874, 0.4707], ["O", "2i", 0.2354, 0.7776, 0.129], ["O", "2i", 0.4816, 0.5109, 0.643], ["N", "2i", 0.0679, 0.9506, 0.7254], ["N", "2i", 0.1941, 0.6199, 0.3701], ["N", "2i", 0.3084, 0.0715, 0.8954], ["H", "2i", 0.0175, 0.1498, 0.67], ["H", "2i", 0.05, 0.6136, 0.4097], ["H", "2i", 0.0826, 0.386, 0.0341], ["H", "2i", 0.1302, 0.7504, 0.7641], ["H", "2i", 0.1686, 0.2462, 0.8225], ["H", "2i", 0.2246, 0.682, 0.2831], ["H", "2i", 0.2232, 0.1478, 0.4484], ["H", "2i", 0.2947, 0.1132, 0.2564], ["H", "2i", 0.3289, 0.726, 0.5445], ["H", "2i", 0.3503, 0.6188, 0.8201], ["H", "2i", 0.403, 0.2579, 0.6066], ["H", "2i", 0.4144, 0.3061, 0.907], ["H", "2i", 0.4695, 0.9001, 0.9544], ["S", "2i", 0.3237, 0.4773, 0.3654], ["Cl", "2i", 0.0529, 0.5203, 0.7349]], "relaxed_in": "r²SCAN+rVV10", "starting_structure": "a measured one from the Crystallography Open Database"}, "values": {"mean_charges_e": {"Ag": 0.62, "C": 0.21, "O": -1.33, "N": -1.36, "H": 0.17, "S": 3.23, "Cl": -0.2}, "charges_of_unlike_sites_e": {"C1": 0.54, "C2": 0.51, "C3": 0.05, "C4": -0.02, "C5": 0.0, "C6": 1.74, "C7": -0.02, "C8": 0.51, "C9": -0.01, "C10": -0.17, "C11": -0.04, "C12": -0.02, "C13": -0.02, "C14": 0.0, "C15": -0.01, "C16": 0.53, "C17": -0.01, "O1": -1.27, "O2": -1.4, "O3": -1.28, "O4": -1.38, "N1": -1.31, "N2": -1.47, "N3": -1.31, "H1": 0.1, "H2": 0.48, "H3": 0.14, "H4": 0.11, "H5": 0.13, "H6": 0.51, "H7": 0.09, "H8": 0.07, "H9": 0.12, "H10": 0.12, "H11": 0.12, "H12": 0.09, "H13": 0.1}, "mean_basin_volumes_Å3": {"Ag": 21.1, "C": 9.9, "O": 17.1, "N": 14.2, "H": 5.1, "S": 5.5, "Cl": 27.6}}, "ground_state": {"method": "r²SCAN+rVV10", "program": "our DFT code", "energy_above_hull_meV_per_atom": 283, "magnetic_order": "none"}, "run_times": {"this_property": ["Our DFT code, r²SCAN+rVV10 single point with Bader charges (80 atoms, 60 k-points): 67 s on 16 vCPUs (AMD EPYC)."]}}